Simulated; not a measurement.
{"formula": "Cu2Mg2(PO4)2(OH)2·5H2O", "space_group": "C2/c", "property": "magnetic ground state among collinear orders", "method": {"name": "r²SCAN+U+rVV10 (U = 3 eV on Cu)", "program": "dft", "known_error": "It can choose the wrong order, or give one to a crystal that really has none, and on three antiferromagnets of divalent Cu in our tests, r²SCAN with a U made the strongest coupling 1.3 to 1.9 times the measured one. Its competing phases and elements may have used any of our builds. Put on one zero, their energies agreed within 0.13 meV per atom in nine of ten, but about one magnetic run in fifty ended in another state."}, "notes": ["The moments are spins alone, and a site's is that within a sphere whose radius is about 0.4 of its atom's shortest bond.", "A label such as O7 counts that element's sites, in the structure's order.", "In our tests on ten oxides and oxychlorides of divalent Cu, the gap in r²SCAN with a U missed measured ones by 0.4 eV on average, and was from 1.0 too narrow to 0.4 too wide."], "caution": "Some of these results are doubtful; see the notes after them.", "values": {"magnetic_order": "antiferromagnetic", "kind_of_order_is_decided_in_this_method": true, "net_moment_μB_per_formula_unit": 0.0, "site_moments_μB": {"Cu": [0.72, -0.72], "O7": [0.07, -0.07]}, "list_of_orders": [{"order": "the ground state's order (spins opposed in none of the Cu–Cu pairs at 2.91 Å, all at 3.53 Å and all at 10.73 Å)", "energy_meV_per_magnetic_atom": -9.6}, {"order": "spins opposed in none of the Cu–Cu pairs at 2.91 Å, all at 3.53 Å and none at 10.73 Å", "energy_meV_per_magnetic_atom": -9.6}, {"order": "spins opposed in none of the Cu–Cu pairs at 2.91 Å, half at 3.53 Å and none at 10.73 Å", "energy_meV_per_magnetic_atom": -4.8}, {"order": "spins opposed in none of the Cu–Cu pairs at 2.91 Å, half at 3.53 Å and all at 10.73 Å", "energy_meV_per_magnetic_atom": -4.8}, {"order": "spins opposed in all of the Cu–Cu pairs at 2.91 Å, all at 3.53 Å and all at 10.73 Å", "energy_meV_per_magnetic_atom": -3.4}, {"order": "parallel spins", "energy_meV_per_magnetic_atom": 0}]}, "structure": {"cell": {"a": 22.181, "b": 5.003, "c": 10.449, "beta": 100.06}, "sites": [["Cu", "8f", 0.2454, 0.1514, 0.3678], ["Mg", "8f", 0.1206, 0.1557, 0.4663], ["H", "8f", 0.0048, 0.2141, 0.067], ["H", "8f", 0.0198, 0.4461, 0.3588], ["H", "8f", 0.0369, 0.1922, 0.7681], ["H", "8f", 0.0942, 0.067, 0.1698], ["H", "8f", 0.1047, 0.3174, 0.0888], ["H", "8f", 0.2296, 0.1063, 0.0694], ["P", "8f", 0.1555, 0.3262, 0.7731], ["O", "4e", 0, 0.6968, 0.25], ["O", "8f", 0.033, 0.2868, 0.4114], ["O", "8f", 0.0864, 0.1347, 0.0797], ["O", "8f", 0.114, 0.1083, 0.8137], ["O", "8f", 0.1363, 0.3951, 0.6289], ["O", "8f", 0.1582, 0.4257, 0.3571], ["O", "8f", 0.2134, 0.053, 0.5224], ["O", "8f", 0.2231, 0.2056, 0.786]], "relaxed_in": "r²SCAN+U+rVV10 (U = 3 eV on Cu)", "starting_structure": "a calculated one from the Materials Project"}, "ground_state": {"method": "r²SCAN+U+rVV10", "program": "dft", "energy_above_hull_meV_per_atom": 0}, "notes_on_the_results": {"notes": ["By their coarse meshes of k-points, the list's energies can be several meV off.", "The crystal's relaxation began in space group Cc with 66 atoms in the primitive cell, and ended within 0.03 Å of the higher symmetry of space group C2/c.", "Spins are parallel out to 2.91 Å, and opposed in all of the Cu–Cu pairs at 3.54 Å and in none at 4.86 Å. The spins form (001) layers 2.4 to 2.7 Å apart, two up and two down.", "This is the lowest state found from 16 collinear starts. The list's distances and energies, per Cu, are from rougher runs with fewer k-points, on the structure relaxed from parallel spins. With the two compared states relaxed and with the full k-points, this state lies 10.2 meV per Cu below parallel spins. The list leaves out further states, from −3.3 up.", "The electrons with a U may settle in several states, and this is the lowest that a search found in this cell."]}}